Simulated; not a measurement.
{"formula": "Ca2Sc4As3O2", "space_group": "I4/mmm", "property": "optical response and colour of a metal", "method": {"name": "r²SCAN", "program": "dft", "known_error": "In our tests on 21 metals, its reflectance near 633 nm missed the measured one by 4 percentage points in the median, but by 19 to 28 in copper, TiN and AuAl₂, and in an earlier test by 38 in VN."}, "notes": ["The spectrum is that of independent particles, without local fields or spin–orbit coupling. The free electrons' damping isn't calculated, but taken as 0.1 eV. The transitions between bands are smeared by 0.1 eV, and their lifetimes, which would smooth peaks and dips, are left out.", "A reflectance is a flat surface's at normal incidence, and the colour is that of its mirror reflection in daylight. They and ε are means over polarisations. The film is free-standing and has that mean ε, and the sunlight is AM1.5G. The sphere is far smaller than the wavelength, and a value for a range is a mean over photon energy. The dip is the lowest clear local minimum from 390 to 750 nm, and its place is only rough.", "The lowest plasmon is taken as the first energy at which ε₁ rises through zero with an ε₂ under 2, or under 5 if that zero is sharp. The strongest peak of energy loss can lie far higher. Over 8 eV ε₁ often grazes zero, so the plasmon can be many eV wide, and another zero could have counted. Its energy hasn't been tested against measurement."], "structure": {"cell": {"a": 4.264, "c": 22.724}, "sites": [["Ca", "4e", 0, 0, 0.3043], ["Sc", "8g", 0, 0.5, 0.0787], ["As", "2a", 0, 0, 0], ["As", "4e", 0, 0, 0.1692], ["O", "4e", 0, 0, 0.4106]], "relaxed_in": "r²SCAN", "starting_structure": "a calculated one from the Alexandria database"}, "values": {"unscreened_plasma_energy_of_free_electrons_eV": 2.61, "least_unscreened_plasma_energy_over_polarisations_eV": 0.81, "polarisation_of_plasmon_and_onset": "across c", "lowest_plasmon_eV": 9.21, "interband_onset_eV": null, "reflectance_percent": {"450 nm": 27, "550 nm": 20, "633 nm": 18, "650 nm": 19}, "permittivity_at_633_nm": {"ε1": 3.2, "ε2": 3.7}, "dip_in_reflectance": {"wavelength_nm": 600, "reflectance_percent": 18}, "interband_ε2": {"0.5 eV": 11, "0.75 eV": 16, "1 eV": 6.8, "1.25 eV": 9.7, "1.5 eV": 11, "2 eV": 3.4, "3 eV": 5.2, "5 eV": 7.9}, "colour_CIELAB": {"L*": 52, "a*": 2, "b*": -11, "C*": 11}, "sunlight_absorbed_by_an_opaque_piece_percent": 67, "daylight_through_a_10_nm_film_percent": 69, "width_of_hyperbolic_range_eV": 0.12, "absorption_of_a_small_sphere_in_water_um2_per_um3": {"400 to 700 nm": 9.7, "700 to 1350 nm": 12}, "mean_interband_ε2_from_800_to_2500_nm": 11}, "ground_state": {"method": "r²SCAN", "program": "dft", "energy_above_hull_meV_per_atom": 21, "magnetic_order": "none"}, "notes_on_the_results": {"notes": ["The free electrons' plasma energy is 2.61 eV (3.1 across c and 0.8 along c). The plasmon is given for light polarised across c, where the crystal conducts best. That polarisation's ε₁ first rises through zero at 1.13 eV, but with an ε₂ of 6.4 that is too damped to count as a plasmon. The lowest zero that is sharp, or has little loss, is the plasmon at 9.21 eV.", "Up to 8 eV, the mean ε₂ of the transitions between bands has local peaks of 16 at 0.7 eV, 11 at 1.4 eV and 11 at 3.7 eV. For light polarised across c, the ε₂ of the transitions between bands is already over 1 at 0.3 eV, the lowest energy that is looked at, so no onset is given. A clear window, in which it stays under 1 just above the plasmon, is looked for only where the plasmon lies under 5 eV.", "At 633 nm, depending on the polarisation, it reflects 16% across c and 24% along c, a contrast of 8 points.", "Between 0.5 and 5 eV, a small sphere of it in water absorbs with its most prominent peak at 1.72 eV, where its cross-section for each volume is 22 μm² per μm³ and ε is −0.27 + 5.2i for the polarisation that absorbs most. By 5 eV that cross-section has risen further, to 47. The sphere's plasmon needs ε₁ near −3.5 and a small ε₂.", "From 0.37 eV to 0.49 eV the crystal is hyperbolic: ε₁ is negative for one polarisation and positive for another, and in both larger in size than ε₂. The loss matters least at 0.41 eV, where ε is −34 + 22i across c and 15 + 14i along c. Its lower end is set by the positive ε₁, and just beyond it ε is 14 + 14i along c. Its upper end is set by the positive ε₁, and just beyond it ε is 14 + 14i along c."]}, "run_times": {"this_property": ["r²SCAN single point with independent-particle optics (11 atoms, 288 k-points, 155 bands, k·p interpolation between the k-points): 2.1 min on 4 vCPUs (AMD EPYC)."]}}